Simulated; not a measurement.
{"film": "Mo3Si", "face": "Mo₃Si(110)", "precursor": "MoCl4", "co_reactants": ["SiH3Cl"], "about": "A calculated cycle of thermal atomic layer deposition (ALD), in growth on one face of the film itself, so it says nothing of nucleation on another material. Its values are calculated, and use a measurement only where they say so. The precursor and the process may never have been tried, and volatility wasn't calculated. * marks an adsorbed species, (g) a gas and (s) a solid. Formulas show which atoms are joined, and no multiple bonds.", "caveat": "In rev-vdW-DF2's tests of this slab with Cl, CO and an adatom, a finer k-mesh than the energies' moved an energy of adsorption by up to 0.008 eV (0.5%), a wider cell (where the site was the same) by 0.005 eV (0.3%), and more held layers by 0.05 eV (3.1%), where the percentages are of those energies' mean size.", "series": ["Thermal ALD on Mo₃Si(110) with SiH3Cl, in which the metal's precursor changes", "Thermal ALD on Mo₃Si(110) from MoCl4, in which the co-reactant changes", "Thermal ALD from MoCl4 and SiH3Cl, in which the film or its face changes"], "conditions": "MoCl4 at 10 Pa for 2 s, then SiH3Cl at 100 Pa for 10 s, each followed by 5 s in vacuum. Single MoCl4 units are in equilibrium with larger molecules, which are taken to land as such units with no barrier.", "method": {"slab": "The slab was cut from the crystal at rev-vdW-DF2's lattice (a = 4.891 Å), and is 6.7 Å thick, with its lowest 44% of atoms held and Si outermost. In rev-vdW-DF2 it had the lowest surface energy of 15 endings of 5 low-index faces that aren't polar, each in its smallest cell, at chemical potentials midway between those of the film's equilibria with its two neighbouring solids.", "dft": "Plane-wave PAW DFT in our DFT code. Each adsorbed fragment and each step was calculated alone on a slab about 11 to 14 Å wide. Learned potentials proposed poses and paths, and rev-vdW-DF2 gave the structures and the adsorbates' harmonic vibrations. r²SCAN+rVV10, optB88-vdW and RPBE are single points on those. optB88-vdW is close kin to rev-vdW-DF2, so their agreement shows little. RPBE has no dispersion, and can leave a molecule unbound on those structures, which acts as a false barrier to its landing, so its kinetics means little for bulky precursors.", "network": "The steps were listed by rule: the loss of each ligand, the scissions of small fragments, chosen transfers of H and of ligands, and the ways to volatile products. A step outside that list may be faster. A metal complex or silane that any of our cycles doses is taken only in the pose in which it lands, even where a step makes it on the face. Some have a form that is lower by 0.2 to about 2 eV, so such a step can be far too slow.", "rates": "Harmonic transition-state theory, on the adsorbates' own modes less a saddle's lowest, with those under 50 cm⁻¹ raised to that, and ideal gases with their full entropy. There's no tunnelling, and equivalent paths count once. Diffusion and a molecule's landing in its adsorbed state are assumed to have no barrier. An atom joins or leaves a solid, with no barrier, as a bare adatom. On a flat face a lone one usually lies well above the solid, so the last ligand may leave more easily at a real step or island. A metal atom can also do so with one of the face's O, as at a kink, and in a further run with one halogen. Either can give etching, which may or may not be real. Where DFT's layers of a compound film's own elements, or of Al or Zn, gather into islands, atoms also pass straight between those and the solids, which can speed etching as well as growth, though a step's values are a lone adatom's. Other atoms first have to leave theirs.", "simulation": "Our own mean-field rate equations, with 15 sites a nm² and nothing fitted to measurements, ran from the clean face for up to 100 cycles. Residues can go on building up for thousands, so even a growth that isn't marked as still changing may later fall, or stop. By-products never return, one with a metal, Si or B but no C or H leaves no faster than its vapour pressure in that functional allows (where it isn't also a reactant, and the calculated solids and 100 Pa of O2 can make it up; RPBE's is often many powers of ten above the others', and can give false etching), and the face keeps its structure. In a cycle, residues stay on top and block the face, and a solid that their chemical potentials favour is only noted. The precursor was also run by itself, on the steps that all its cycles on this face share, and once more with its metal's carbides, nitrides, oxides and phosphides free to grow and one atomic layer of the film within reach. Any carbon of its own can also become graphite, with no barrier, in a third such run, and in no other. In those three its own O, and its N except on a nitride, are crowded as its other fragments are. No other solid has a surface of its own, so the model can miss the growth of an oxide that ends a real window. The cycles ended sooner only where they repeated exactly, or were very slow to integrate. Any others are marked as still changing if their deposit varied by over 5% plus 0.005 atoms a nm² in the last 30, unless they swing. A swing's mean can depend on the time steps. The metal and each calculated compound of the film's two elements can grow, with no barrier to nucleation or to mixing, though a bare metal atom reaches a compound only through its pure solid, and one atomic layer of the earlier film can react in each cycle, or in the whole of a reactant's run by itself. Many windows rest on that depth. Si or B that nothing takes up stays adsorbed, so its dose limits itself by assumption. Bare foreign adatoms that are under 1e-20 a site name no solid, unless the face also holds islands of them, or bare carbon chains.", "crowding": "A fragment's binding weakens as in DFT's layers of it, or of one with the same two or more atoms other than H, and steeply beyond the densest, which a small cell can make too sharp for a large ligand. Any other, and NH3, is raised by the layer's spreading pressure times its van der Waals footprint, and if it's volatile by at most its binding. Any attraction in DFT's layers is left out, unless single atoms gather into islands. A gas with a calculated vapour pressure counts as volatile above 1e-4 Pa, a sharp switch that can itself start or stop the growth. Only this cycle's own layers lend their curves, so another cycle on this face may crowd the same fragment differently. A molecule that may lie on top of the layer takes almost no room, so one that evaporates slowly can pile up past a layer. A metal complex's saddle is raised as its reactants are, and any other by the mean of its two sides. There are no hydrogen bonds between unlike species, so NH3 and H2O are hindered too much. In 5678 of our rev-vdW-DF2 calculations of a fragment or a saddle in a layer of another, made after this rule was chosen, the mean rise was 0.52 eV, and 0.80 eV by this rule, whose mean error was 0.50 eV (77% of the rises' mean size). 40% of those layers were of O, CO, Cl or F, and 75% on pure metals. A full layer can jam, since a step's products need their whole size in it, which can give a false lack of growth. Growth can be very sensitive to those sizes: making one residue 7% smaller cut one cycle's a hundredfold, and giving fragments that differ only in H their own sizes, in place of one, moved some onsets by over 200 K, in several functionals alike. The model also assumes that H crowds only H, that bare metal atoms crowd only each other, that a co-reactant's own O, N, halogen, Si, B, Al or Zn species crowd only each other (but for O beside a halide or oxide precursor), and that all the rest crowd each other. In DFT's layers those groups do crowd each other. The assumption stands in for a real layer's defects and for reactions on top of it, so the groups' amounts can add up to more than a real face holds. One further run has a single group."}, "checks_against_measurements": ["This model missed our pass mark against published processes (70% of each outcome right, and temperatures within 50 K, better than guessing their median and 75% in order). So did an earlier version, whose cases guided its changes. It ran at its own doses, on flat faces, and is fitted to no case, but wasn't built blind to any. Growth counted, self-limited or not, at any temperature that the paper tried, unless one foreign solid stayed favoured. The figures are rev-vdW-DF2's. Its new cases are too few for a pass. Of 6 processes that grew the metal, it grew it in 3, but all of those are just old cases with one more dose. In 6 that grew an oxide or a nitride, it grew no metal, but nothing else either. For 7 precursors, its temperatures of decomposition were a mean 219 K from the published ones (42% of the absolute temperature; +162 K with its sign), or 120 K (23%; +40 K) if their carbon can become graphite, against 85 K for guessing their median. Many of the published ones are only upper bounds, and one is disputed. On the old cases, which are no test of the changes, it grew the metal in 19 of the 24 that did (RPBE in 4, and rev-vdW-DF2 in 2 if every adsorbate crowds every other), and wrongly in 3 of the 11 that didn't. It was off by 78 K (16%; +58 K) in 18 lowest reported temperatures of growth, against 47 K for guessing, and by 267 K (50%; +255 K) in 8 of decomposition, or 126 K (24%; +37 K) with graphite, against 86 K. Temperatures outside 50 to 650 °C count as those ends, and without graphite 9 of the 15 precursors didn't decompose below 650 °C. Most of the processes that grew the metal burn the ligands of Ru, Rh or Ir, and none confirms the model's growth from a chloride, or of a silicide or an aluminide.", "Against the tabulated enthalpies of 26 whole reactions of 12 precursors (halides, carbonyls and RuO₄), for each molecule of precursor, the mean absolute error was 1.57 eV (47% of the mean size) in rev-vdW-DF2, 1.59 (47%) in r²SCAN+rVV10, 1.94 (57%) in optB88-vdW and 1.76 (52%) in RPBE. Every one was too far uphill in every method, so the methods' spread doesn't show this error. VASP repeated three of them in all but RPBE, and was a further 0.05 to 0.36 eV uphill (2% to 13% of the error). In rev-vdW-DF2, 93 differences between them of over 0.3 eV (5.1 on average) were 15% off, and 95% had the right sign. So rev-vdW-DF2 missed our pass mark (0.5 eV and 15%). For 3 that burn two precursors' ligands, the mean absolute error was 5.53 eV (8.9% of the mean size) in rev-vdW-DF2, 4.46 (7.1%) in r²SCAN+rVV10, 5.67 (9.1%) in optB88-vdW and 4.88 (7.8%) in RPBE. So rev-vdW-DF2 missed our pass mark (the same).", "Against 15 barriers of small molecules on Ru, Rh, Ir and NiAl, derived from measurements (three are those of functionals that match molecular beams, one of them RPBE), the mean absolute error was 0.41 eV (46% of the mean size) in rev-vdW-DF2, 0.50 (55%) in r²SCAN+rVV10, 0.35 (39%) in optB88-vdW and 0.16 (18%) in RPBE. On average rev-vdW-DF2 put the 7 from the gas 0.56 eV (77%) too low, the 5 splittings on the surface 0.29 eV (31%) too low and the 3 recombinations 0.28 eV (22%) too high. In rev-vdW-DF2, 29 differences between them of over 0.2 eV (0.87 on average) were 58% off, and 86% had the right sign. So rev-vdW-DF2 missed our pass mark (0.2 eV and 25%, with differences under 50% off and 85% right in sign). RPBE met it. Trends between faces are barely tested. No measured case had a halogen, a precursor or a large ligand, or was on Mo or a silicide.", "Against 9 binding energies of H, O and small molecules on Ru, Rh and Ir, derived from measurements, the mean absolute error was 0.33 eV (29% of the mean size) in rev-vdW-DF2, 0.49 (43%) in r²SCAN+rVV10, 0.33 (29%) in optB88-vdW and 0.29 (25%) in RPBE. In rev-vdW-DF2, all of them were too strong. RPBE's error is mostly that of NH₃ and two alkanes, which it binds too weakly or not at all. In rev-vdW-DF2, 7 differences between them of over 0.2 eV (0.61 on average) were 25% off, and 100% had the right sign. So rev-vdW-DF2 missed our pass mark (0.2 eV and 25%, with differences under 50% off and 85% right in sign). Trends between faces are barely tested. No measured case had a halogen, a precursor or a large ligand, or was on Mo or a compound."], "this_network": {"fragments": 25, "steps": {"with a saddle": 30, "with no saddle on their lowest proposed path": 1, "with an estimated top": 1, "dropped, since a fragment of theirs falls apart by itself": 1}, "layers": 7}, "how_steps_are_given": "Each functional's list is the reaction energy and the barrier (electronic, in eV), and log10 of the rate constant per second at 200, 300 and 400 °C. All are for the bare face, and count from reactants that lie apart, so crowding changes them. A rate is the constant times each reactant's coverage, and a landing's is for one site at its dose's pressure. The bonds and the prefactor are rev-vdW-DF2's, and the prefactor goes with the electronic barrier at 300 °C. The lists of fastest steps rank only scissions, chosen transfers and desorption, and not additions or most other reverse steps, which may be faster.", "cycle": {"simulation": "rev-vdW-DF2's at 250 °C", "outcome": "self-limited growth, off the film's composition; a dose converts or removes nearly all of the main solid within reach, so the amounts may depend on that assumed depth", "its last cycle's balance for each Mo atom, to two figures, without traces but with side reactions, which an endless supply of gas can make huge": "MoCl4(g) + 5.3 SiH3Cl(g) → MoSi2(s) + 1.2 SiCl4(g) + 0.27 SiHCl3(g) + 0.45 SiH2Cl2(g) + 1.4 SiCl2(g) + 7.4 H2(g)", "route": "One closed route along that cycle's net flows, for one unit of MoSi2. Others run beside it, so its net reaction needn't be the balance.", "net": {"reaction": "MoCl4(g) + 4 SiH3Cl(g) → MoSi2(s) + 2 SiCl4(g) + 6 H2(g)", "electronic energy, and free energy at 200, 300 and 400 °C with each gas at 1 bar, in eV": {"rev-vdW-DF2": [-4.63, -5.69, -5.88, -6.07], "r²SCAN+rVV10": [-4.5, -5.56, -5.74, -5.93], "optB88-vdW": [-3.95, -5.01, -5.19, -5.38], "RPBE": [-3.48, -4.54, -4.72, -4.91]}, "agreement": "The functionals agree on the sign at 300 °C, where they differ by up to 1.16 eV, or 22% of its mean size.", "by_other_methods": {"about": "Enthalpy at 298 K, partly from measurement. The gases and the solid's free atoms are in each method, in Gaussians, with rev-vdW-DF2's vibrations. The atoms condense by their elements' measured enthalpies of sublimation (CRC Handbook, 2000), and a compound forms from its elements in rev-vdW-DF2. It has no spin–orbit coupling, whose lowering of a heavy atom would put deposition further downhill. No rate or simulation uses it. Against the tabulated enthalpies of 12 reductions of gaseous halides and oxides by H₂, the mean absolute error was 0.46 eV (20% of the mean size) in ωB97M-V, 0.55 (23%) in ωB97M(2) and 0.35 (15%) in CCSD(T). So ωB97M-V missed our pass mark (0.5 eV and 15%). On the 26 reactions by which the slabs' methods were checked, the mean absolute error was 0.72 eV (21% of the mean size) in ωB97M-V, 0.85 (25%) in ωB97M(2) and 0.32 (9.4%) in CCSD(T). On the 3 that burn ligands, the mean absolute error was 1.68 eV (2.7% of the mean size) in ωB97M-V, 1.68 (2.7%) in ωB97M(2) and 0.32 (2.1%) in CCSD(T) (on the 1 that gave a value). No scored case had Rh or Ir.", "enthalpy_at_25_°C_eV": {"CCSD(T)": -5.92, "ωB97M-V": -5.67, "ωB97M(2)": -5.44}}}, "doses": [{"dose": "MoCl4", "sum": "MoCl4(g) + Si* → Mo(s) + SiCl4(g)", "steps": [{"step": "MoCl4(g) → MoCl4*", "rev-vdW-DF2": [-3.28, 0.0, 3.7, 3.7, 3.6], "r²SCAN+rVV10": [-2.98, 0.0, 3.7, 3.7, 3.6], "optB88-vdW": [-3.21, 0.0, 3.7, 3.7, 3.6], "RPBE": [-1.45, 0.0, 3.7, 3.7, 3.6]}, {"step": "MoCl4* → MoCl3* + Cl*, with no saddle by assumption", "note": "Many starts of MoCl4* fell apart as they relaxed on the learned potential PET-MAD, so the simulation lets it split and rejoin with no saddle, beside any path that has one. DFT didn't test that.", "reaction_energy_eV": {"rev-vdW-DF2": -0.46, "r²SCAN+rVV10": -0.47, "optB88-vdW": -0.4, "RPBE": -0.43}}, {"step": "MoCl3* → MoCl2* + Cl*", "note": "Its lowest proposed path had no saddle. Any further barrier is the height of a pose on that path over the lowest one.", "rev-vdW-DF2": [0.0, 0.2, 11.2, 11.7, 12.0], "r²SCAN+rVV10": [-0.02, 0.22, 11.0, 11.5, 11.9], "optB88-vdW": [0.01, 0.2, 11.2, 11.7, 12.0], "RPBE": [-0.05, 0.2, 11.2, 11.6, 12.0], "log10_prefactor": 13.4}, {"step": "MoCl2* → MoCl* + Cl*", "rev-vdW-DF2": [0.21, 0.35, 9.5, 10.2, 10.6], "r²SCAN+rVV10": [0.24, 0.43, 8.7, 9.4, 10.0], "optB88-vdW": [0.21, 0.33, 9.7, 10.3, 10.8], "RPBE": [-0.05, 0.15, 11.7, 11.9, 12.1], "bonds_at_the_saddle": "Mo–Cl 4.00 Å", "log10_prefactor": 13.2}, {"step": "MoCl* → Mo* + Cl*", "rev-vdW-DF2": [0.91, 0.98, 1.8, 3.6, 4.9], "r²SCAN+rVV10": [1.0, 1.1, 0.5, 2.6, 4.0], "optB88-vdW": [0.93, 0.98, 1.8, 3.6, 4.9], "RPBE": [1.07, 1.15, 0.0, 2.1, 3.6], "bonds_at_the_saddle": "Mo–Cl 4.04 Å", "log10_prefactor": 12.3}, {"step": "Cl* + Si* → SiCl*", "rev-vdW-DF2": [0.14, 0.37, 8.5, 9.2, 9.6], "r²SCAN+rVV10": [0.07, 0.43, 7.8, 8.7, 9.2], "optB88-vdW": [0.07, 0.35, 8.7, 9.4, 9.8], "RPBE": [-0.12, 0.26, 9.6, 10.1, 10.5], "bonds_at_the_saddle": "Si–Cl 2.30 Å", "log10_prefactor": 12.5}, {"step": "SiCl* + Cl* → SiCl2*", "rev-vdW-DF2": [-0.01, 0.41, 8.0, 8.8, 9.3], "r²SCAN+rVV10": [0.02, 0.48, 7.3, 8.2, 8.8], "optB88-vdW": [-0.05, 0.39, 8.2, 9.0, 9.5], "RPBE": [0.03, 0.33, 8.8, 9.5, 9.9], "bonds_at_the_saddle": "Cl–Si 2.25 Å", "log10_prefactor": 12.4}, {"step": "SiCl2* + Cl* → SiCl3*", "rev-vdW-DF2": [-0.09, 0.25, 10.3, 10.8, 11.1], "r²SCAN+rVV10": [-0.09, 0.33, 9.4, 10.0, 10.5], "optB88-vdW": [-0.14, 0.22, 10.6, 11.0, 11.3], "RPBE": [-0.15, 0.29, 9.8, 10.4, 10.8], "bonds_at_the_saddle": "Si–Cl 3.01 Å", "log10_prefactor": 12.9}, {"step": "SiCl3* + Cl* → SiCl4*", "note": "Its top is the highest of several saddles.", "rev-vdW-DF2": [1.21, 1.47, -3.3, -0.5, 1.4], "r²SCAN+rVV10": [1.04, 1.39, -2.5, 0.1, 2.0], "optB88-vdW": [1.14, 1.47, -3.3, -0.5, 1.4], "RPBE": [0.78, 1.41, -2.6, 0.0, 1.9], "bonds_at_the_saddle": "Si–Cl 2.14 Å", "log10_prefactor": 12.4}, {"step": "SiCl4* → SiCl4(g)", "rev-vdW-DF2": [0.43, 0.43, 11.7, 12.3, 12.7], "r²SCAN+rVV10": [0.47, 0.47, 11.3, 11.9, 12.4], "optB88-vdW": [0.54, 0.54, 10.6, 11.3, 11.9], "RPBE": [-0.3, 0.0, 13.0, 13.1, 13.1], "log10_prefactor": 16.1}, {"step": "Mo* → Mo(s)", "reaction_energy_eV": {"rev-vdW-DF2": -1.19, "r²SCAN+rVV10": -1.27, "optB88-vdW": -1.19, "RPBE": -1.09}}]}, {"dose": "SiH3Cl", "sum": "Mo(s) + 4 SiH3Cl(g) → MoSi2(s) + SiCl4(g) + 6 H2(g) + Si*", "steps": [{"step": "SiH3Cl(g) → SiH3Cl*", "times": "4", "rev-vdW-DF2": [-1.57, 0.0, 5.0, 5.0, 4.9], "r²SCAN+rVV10": [-1.69, 0.0, 5.0, 5.0, 4.9], "optB88-vdW": [-1.43, 0.0, 5.0, 5.0, 4.9], "RPBE": [-0.9, 0.0, 5.0, 5.0, 4.9]}, {"step": "SiH3Cl* → SiH2Cl* + H*", "times": "4", "rev-vdW-DF2": [0.25, 0.25, 10.6, 11.1, 11.5], "r²SCAN+rVV10": [0.32, 0.32, 9.9, 10.6, 11.0], "optB88-vdW": [0.27, 0.27, 10.5, 11.0, 11.4], "RPBE": [0.29, 0.29, 10.2, 10.8, 11.2], "bonds_at_the_saddle": "Si–H 2.34 Å", "log10_prefactor": 13.4}, {"step": "SiH2Cl* → SiHCl* + H*", "times": "4", "rev-vdW-DF2": [0.09, 0.12, 12.2, 12.3, 12.5], "r²SCAN+rVV10": [0.01, 0.02, 13.0, 13.1, 13.1], "optB88-vdW": [0.2, 0.22, 11.0, 11.4, 11.7], "RPBE": [0.14, 0.14, 11.6, 11.9, 12.1], "bonds_at_the_saddle": "Si–H 2.25 Å", "log10_prefactor": 13.4}, {"step": "SiHCl* → SiCl* + H*", "times": "4", "rev-vdW-DF2": [0.21, 0.21, 10.8, 11.3, 11.6], "r²SCAN+rVV10": [0.2, 0.2, 11.0, 11.4, 11.7], "optB88-vdW": [0.26, 0.26, 10.3, 10.8, 11.2], "RPBE": [0.26, 0.26, 10.3, 10.8, 11.2], "bonds_at_the_saddle": "Si–H 2.40 Å", "log10_prefactor": 13.1}, {"step": "SiCl* → Cl* + Si*", "times": "3", "rev-vdW-DF2": [-0.14, 0.24, 10.0, 10.4, 10.7], "r²SCAN+rVV10": [-0.07, 0.36, 8.7, 9.3, 9.8], "optB88-vdW": [-0.07, 0.27, 9.6, 10.1, 10.5], "RPBE": [0.12, 0.39, 8.4, 9.1, 9.6], "bonds_at_the_saddle": "Si–Cl 2.30 Å", "log10_prefactor": 12.5}, {"step": "SiCl* + Cl* → SiCl2*", "values": "as above"}, {"step": "SiCl2* + Cl* → SiCl3*", "values": "as above"}, {"step": "SiCl3* + Cl* → SiCl4*", "values": "as above"}, {"step": "SiCl4* → SiCl4(g)", "values": "as above"}, {"step": "3 Mo(s) + Si* → Mo3Si(s)", "times": "1/3", "reaction_energy_eV": {"rev-vdW-DF2": -0.87, "r²SCAN+rVV10": -1.03, "optB88-vdW": -0.8, "RPBE": -0.95}}, {"step": "5/4 Mo3Si(s) + Si* → 3/4 Mo5Si3(s)", "times": "4/15", "reaction_energy_eV": {"rev-vdW-DF2": -0.36, "r²SCAN+rVV10": -0.43, "optB88-vdW": -0.37, "RPBE": -0.46}}, {"step": "1/7 Mo5Si3(s) + Si* → 5/7 MoSi2(s)", "times": "7/5", "reaction_energy_eV": {"rev-vdW-DF2": -0.2, "r²SCAN+rVV10": -0.25, "optB88-vdW": -0.17, "RPBE": -0.26}}, {"step": "2 H* → H2*", "times": "6", "rev-vdW-DF2": [-0.2, 0.04, 13.0, 13.1, 13.1], "r²SCAN+rVV10": [-0.16, 0.1, 13.0, 13.1, 13.1], "optB88-vdW": [-0.27, 0.0, 13.0, 13.1, 13.1], "RPBE": [-0.3, 0.0, 13.0, 13.1, 13.1], "bonds_at_the_saddle": "H–H 1.39 Å", "log10_prefactor": 13.4}, {"step": "H2* → H2(g)", "times": "6", "rev-vdW-DF2": [0.38, 0.38, 11.6, 12.2, 12.5], "r²SCAN+rVV10": [0.45, 0.45, 10.9, 11.5, 12.0], "optB88-vdW": [0.32, 0.32, 12.2, 12.6, 12.9], "RPBE": [0.16, 0.16, 13.0, 13.1, 13.1], "log10_prefactor": 15.5}]}]}, "competing_reactions": {"fastest_steps_of_each_reactant_and_ligand": {"MoCl4*": [{"step": "MoCl4* → MoCl3* + Cl*, with no saddle by assumption", "values": "as above"}, {"step": "MoCl4* → MoCl3* + Cl*", "rev-vdW-DF2": [-0.46, 0.12, 11.7, 11.9, 12.1], "r²SCAN+rVV10": [-0.47, 0.12, 11.7, 11.9, 12.1], "optB88-vdW": [-0.4, 0.17, 11.1, 11.4, 11.7], "RPBE": [-0.43, 0.19, 10.9, 11.3, 11.5], "bonds_at_the_saddle": "Mo–Cl 2.88 Å", "log10_prefactor": 13.0}, {"step": "MoCl4* + Si* → MoCl3* + SiCl*", "rev-vdW-DF2": [-0.32, 0.56, 7.0, 8.1, 8.8], "r²SCAN+rVV10": [-0.39, 0.62, 6.4, 7.6, 8.4], "optB88-vdW": [-0.33, 0.57, 6.9, 8.0, 8.7], "RPBE": [-0.55, 0.41, 8.6, 9.4, 9.9], "bonds_at_the_saddle": "Mo–Cl 3.43 Å, Cl–Si 2.50 Å", "log10_prefactor": 13.0}, {"step": "MoCl4* → MoCl4(g)", "rev-vdW-DF2": [3.28, 3.28, -15.5, -9.6, -5.4], "r²SCAN+rVV10": [2.98, 2.98, -12.2, -6.9, -3.2], "optB88-vdW": [3.21, 3.21, -14.7, -9.0, -4.9], "RPBE": [1.45, 1.45, 4.1, 6.5, 8.3], "log10_prefactor": 19.3}], "SiH3Cl*": [{"step": "SiH3Cl* → SiH2Cl* + H*", "values": "as above"}, {"step": "SiH3Cl* → SiH3* + Cl*", "rev-vdW-DF2": [0.08, 0.22, 10.4, 10.8, 11.0], "r²SCAN+rVV10": [0.09, 0.23, 10.2, 10.6, 10.9], "optB88-vdW": [0.13, 0.24, 10.1, 10.6, 10.9], "RPBE": [0.23, 0.29, 9.6, 10.1, 10.5], "bonds_at_the_saddle": "Si–Cl 2.63 Å", "log10_prefactor": 12.7}, {"step": "SiH3Cl* → SiH3Cl(g)", "rev-vdW-DF2": [1.57, 1.57, 0.6, 3.4, 5.3], "r²SCAN+rVV10": [1.69, 1.69, -0.7, 2.4, 4.5], "optB88-vdW": [1.43, 1.43, 2.0, 4.6, 6.4], "RPBE": [0.9, 0.9, 7.8, 9.3, 10.4], "log10_prefactor": 17.2}]}, "the_precursor_alone": {"about": "One dose and purge of the precursor on the clean face at 400 °C, in rev-vdW-DF2's simulation.", "gases_given_off_less_taken_up_per_nm2": {"MoCl4(g)": -5.7, "SiCl4(g)": 3.8, "MoCl3(g)": 0.025}, "left_on_each_nm2": {"Cl*": 5.3, "MoCl3*": 0.68, "MoCl2*": 0.18}, "one_of_its_routes": "MoCl4(g) → Mo(s) + 4 Cl*", "steps": [{"step": "MoCl4(g) → MoCl4*", "values": "as above"}, {"step": "MoCl4* → MoCl3* + Cl*, with no saddle by assumption", "values": "as above"}, {"step": "MoCl3* → MoCl2* + Cl*", "values": "as above"}, {"step": "MoCl2* → MoCl* + Cl*", "values": "as above"}, {"step": "MoCl* → Mo* + Cl*", "values": "as above"}, {"step": "Mo* → Mo(s)", "values": "as above"}]}, "by_thermodynamics": {"about": "Each reactant's most favourable overall reaction by itself or with the film, whatever its rate, among the calculated solids and this network's gases, by rev-vdW-DF2's free energy at 300 °C.", "MoCl4": {"reaction": "1/5 Mo3Si(s) + MoCl4(g) → 8/5 MoCl2(s) + 1/5 SiCl4(g)", "electronic energy, and free energy at 200, 300 and 400 °C with each gas at 1 bar, in eV": {"rev-vdW-DF2": [-2.3, -1.29, -1.09, -0.89], "r²SCAN+rVV10": [-2.2, -1.19, -0.99, -0.8], "optB88-vdW": [-2.41, -1.4, -1.2, -1.01], "RPBE": [-1.04, -0.03, 0.17, 0.37]}, "agreement": "The functionals disagree on the sign at 300 °C, where they differ by up to 1.37 eV, or 159% of its mean size."}, "SiH3Cl": {"reaction": "15/16 Mo3Si(s) + SiH3Cl(g) → 9/16 Mo5Si3(s) + 1/4 SiCl4(g) + 3/2 H2(g)", "electronic energy, and free energy at 200, 300 and 400 °C with each gas at 1 bar, in eV": {"rev-vdW-DF2": [-0.74, -1.08, -1.14, -1.2], "r²SCAN+rVV10": [-0.75, -1.09, -1.15, -1.21], "optB88-vdW": [-0.6, -0.94, -1.0, -1.06], "RPBE": [-0.57, -0.91, -0.97, -1.04]}, "agreement": "The functionals agree on the sign at 300 °C, where they differ by up to 0.18 eV, or 17% of its mean size."}}, "decomposition_in_the_gas": {"method": "Single points in Gaussian bases in our DFT code, on PBE0-D3(BJ) structures, for the single steps that a search with the learned potential OrbMol-v2 found likeliest. Saddles have transition-state theory's rates, and bonds that break without one a ceiling, from rejoining at every collision. The rates are for 10 Pa of the vapour in 100 Pa of N2, and are forward ones alone, so less is lost where the products rejoin. Surfaces, chains and routes of several steps aren't counted, and can be far faster. Against 5 measured rates of silanes' and aluminium alkyls' eliminations at high pressure, the rates were off by a mean factor of 18.1 in ωB97M-V, 19.8 in PBE0-D3(BJ) and 86.0 in r²SCAN-D4. As free-energy barriers, in ωB97M-V, 8 differences between them of over 0.2 eV (0.68 on average) were 29% off, and 100% had the right sign. So ωB97M-V missed our pass mark (tenfold, with differences under 50% off and 85% right in sign). No transition metal's rate was checked, nor the slowing at low pressure. These rates aren't in the simulation.", "MoCl4": {"fastest_at_400_°C": "MoCl4 → MoCl3 + Cl", "log10 of a ceiling on the calculated channels' forward rate per second at 200, 300 and 400 °C": {"ωB97M-V": [-19.1, -13.3, -9.4], "PBE0-D3(BJ)": [-20.2, -14.2, -10.2], "r²SCAN-D4": [-22.6, -16.1, -11.7], "ωB97M(2)": [-20.0, -14.1, -10.0], "CCSD(T)": [-18.8, -13.1, -9.2]}}, "SiH3Cl": {"fastest_at_400_°C": "SiH3Cl → SiHCl + H2", "log10 of the calculated channels' forward rate per second at 200, 300 and 400 °C": {"ωB97M-V": [-16.1, -11.2, -7.7], "PBE0-D3(BJ)": [-14.9, -10.2, -6.9], "r²SCAN-D4": [-14.4, -9.8, -6.6], "ωB97M(2)": [-17.2, -12.1, -8.5], "CCSD(T)": [-16.5, -11.5, -8.0]}}}}, "simulated_growth": {"about": "Simulated every 25 °C. Growth is the metal's atoms a nm² in the last cycle, and counts from 0.15. It's unlimited, as in chemical vapour deposition, if it's over 30 or if a dose of the precursor by itself still deposits over a quarter as much after 200 to 1,900 s of it, on the shared steps, which lack any traps or routes that this cycle's add. That deposit may then still be changing, by tenfold or more. What one reactant deposits otherwise is named at about that share, and etching is a net loss of the metal. Such rates assume an endless supply of gas. Self-limited growth needn't be saturated, since the cycle may clear the residues that stop a reactant by itself. A window is where growth is self-limited, the metal's share of the deposit is within 9 at.% of the film's, the precursor doesn't go on depositing with its residues, and no foreign solid is named. One is named only if it's favoured at the end of every dose (in unlimited growth, of the precursor's), among the elements and the incomplete set of compounds, nearly all binary, that were calculated. The face also has to hold over one atom a nm² of each of its foreign elements, even if only in whole ligands, so a solid may be favoured within a window too. Of several, the one that gains most for each of its atoms is named, though another may be more stable. All four functionals put every checked deposition from a halide, a carbonyl or RuO4 too far uphill, by about half of its enthalpy's mean size, so a lack of growth, or etching, may be false even where they agree.", "doubt": "In rev-vdW-DF2 at 175 to 400 °C a dose converts or removes nearly all of the main solid in the one layer within reach, so with a deeper reach it might go on.", "rev-vdW-DF2": {"outcomes": {"50 °C": "no growth of Mo3Si", "75 to 150 °C": "self-limited growth, off the film's composition", "175 to 650 °C": "self-limited growth, off the film's composition; a dose converts or removes nearly all of the main solid within reach, so the amounts may depend on that assumed depth"}, "°C": [100, 150, 200, 250, 300, 350, 400], "Mo in a cycle": [2.7, 8.8, 17, 24, 25, 25, 25], "Si in a cycle": [5.5, 18, 34, 48, 50, 50, 50], "Mo from the precursor alone": [0.014, 0.011, 0.019, 0, 0, 0, -0.0062], "at_50_°C_where_the_cycles_give_no_growth": {"left_on_each_nm2": {"Si*": 18, "MoCl*": 4.7, "MoCl2*": 0.3, "MoCl3*": 0.096}, "most_limiting_step": "MoCl* → Mo* + Cl*, in the dose and purge of SiH3Cl. Its barrier on the bare face is 0.98 eV. Made ten times faster both ways, it raises the growth a few cycles later from 0.1 to 0.61, the most of 11 tried that pile up no residue. Over the last 20 of 200 more cycles the mean growth is 0.61 with that haste, and 0.1 without. It makes a bare adatom, which real growth may not need."}}, "r²SCAN+rVV10": {"outcomes": {"50 to 75 °C": "no growth of Mo3Si", "100 to 200 °C": "self-limited growth, off the film's composition", "225 to 650 °C": "self-limited growth, off the film's composition; a dose converts or removes nearly all of the main solid within reach, so the amounts may depend on that assumed depth"}, "°C": [100, 150, 200, 250, 300, 350, 400], "Mo in a cycle": [0.21, 3.1, 10, 18, 26, 26, 27], "Si in a cycle": [0.43, 6.2, 21, 36, 52, 53, 54], "Mo from the precursor alone": [0, 0, 0.019, 0.025, 0, -0.0056, -0.05], "at_75_°C_where_the_cycles_give_no_growth": {"left_on_each_nm2": {"Si*": 18, "MoCl2*": 1.5, "MoCl*": 1.3, "MoCl3*": 0.94}, "most_limiting_step": "MoCl* → Mo* + Cl*, in the dose and purge of SiH3Cl. Its barrier on the bare face is 1.10 eV. Made ten times faster both ways, it raises the growth a few cycles later from 0.0061 to 0.063, the most of 11 tried that pile up no residue. Over the last 20 of 200 more cycles the mean growth is 0.064 with that haste, and 0.0062 without. It makes a bare adatom, which real growth may not need."}}, "optB88-vdW": {"outcomes": {"50 °C": "no growth of Mo3Si", "75 to 150 °C": "self-limited growth, off the film's composition", "175 to 650 °C": "self-limited growth, off the film's composition; a dose converts or removes nearly all of the main solid within reach, so the amounts may depend on that assumed depth"}, "°C": [100, 150, 200, 250, 300, 350, 400], "Mo in a cycle": [3.1, 9.3, 17, 23, 23, 22, 22], "Si in a cycle": [6.3, 19, 34, 46, 45, 44, 44], "Mo from the precursor alone": [0, 0.012, 0.018, 0, 0, 0, -0.013], "at_50_°C_where_the_cycles_give_no_growth": {"left_on_each_nm2": {"Si*": 18, "MoCl*": 4.9, "MoCl2*": 0.23}, "most_limiting_step": "MoCl* → Mo* + Cl*, in the dose and purge of SiH3Cl. Its barrier on the bare face is 0.98 eV. Made ten times faster both ways, it raises the growth a few cycles later from 0.093 to 0.76, the most of 11 tried that pile up no residue. Over the last 20 of 200 more cycles the mean growth is 0.76 with that haste, and 0.093 without. It makes a bare adatom, which real growth may not need."}}, "RPBE": {"outcomes": {"50 to 100 °C": "no growth of Mo3Si", "125 to 175 °C": "self-limited growth, off the film's composition", "200 to 450 °C": "self-limited growth, off the film's composition; a dose converts or removes nearly all of the main solid within reach, so the amounts may depend on that assumed depth", "475 to 650 °C": "etching; a dose converts or removes nearly all of the main solid within reach, so the amounts may depend on that assumed depth"}, "°C": [100, 150, 200, 250, 300, 350, 400], "Mo in a cycle": [0.056, 2.9, 9.2, 9.7, 9.9, 10, 9.9], "Si in a cycle": [0.11, 5.8, 18, 19, 20, 20, 20], "Mo from the precursor alone": [0, 0, 0, -0.008, -0.096, "etches all within reach", "etches all within reach"], "at_100_°C_where_the_cycles_give_no_growth": {"left_on_each_nm2": {"Si*": 12, "MoCl*": 5.2}, "most_limiting_step": "MoCl* → Mo* + Cl*, in the dose and purge of SiH3Cl. Its barrier on the bare face is 1.15 eV. Made ten times faster both ways, it raises the growth a few cycles later from 0.056 to 0.54, the most of 14 tried that pile up no residue. Over the last 20 of 200 more cycles the mean growth is 0.54 with that haste, and 0.056 without. It makes a bare adatom, which real growth may not need."}}, "rev-vdW-DF2, if every adsorbate crowds every other": {"50 °C": "no growth of Mo3Si", "75 to 175 °C": "self-limited growth, off the film's composition", "200 to 650 °C": "no growth of Mo3Si"}, "rev-vdW-DF2, if a metal atom can join or leave the film with one halogen, as at a kink": {"50 to 650 °C": "self-limited growth, off the film's composition; a dose converts or removes nearly all of the main solid within reach, so the amounts may depend on that assumed depth"}}, "one_simulated_cycle": {"about": "Cycle 16 of rev-vdW-DF2's simulation at 250 °C, on each nm². Only the largest amounts are given.", "doses": [{"dose": "MoCl4", "gases_given_off_less_taken_up": {"MoCl4(g)": -24, "SiCl4(g)": 17, "SiCl2(g)": 8.7}, "left_after_its_purge": {"Cl*": 4.2, "MoCl3*": 1.2, "SiCl3*": 0.63, "MoCl2*": 0.084}, "change_in_solids": {"Mo(s)": 27, "MoSi2(s)": -5.0, "Mo3Si(s)": 0.29}}, {"dose": "SiH3Cl", "gases_given_off_less_taken_up": {"H2(g)": 180, "SiH3Cl(g)": -130, "SiCl2(g)": 26, "SiCl4(g)": 11, "SiH2Cl2(g)": 11, "SiHCl3(g)": 6.5, "HCl(g)": 0.34}, "left_after_its_purge": {"Si*": 17, "Cl*": 0.13}, "change_in_solids": {"MoSi2(s)": 29, "Mo(s)": -27, "Mo3Si(s)": -0.29}}]}, "simulated_window_up_to_400_°C": {"rev-vdW-DF2": "none", "r²SCAN+rVV10": "none", "optB88-vdW": "none", "RPBE": "none", "agreement": "No functional has one.", "rev-vdW-DF2, if every adsorbate crowds every other": "none", "rev-vdW-DF2, if a metal atom can join or leave the film with one halogen, as at a kink": "none", "self-limited growth, without the window's other conditions": {"rev-vdW-DF2": "75 to 400 °C", "r²SCAN+rVV10": "100 to 400 °C", "optB88-vdW": "75 to 400 °C", "RPBE": "125 to 400 °C"}}}